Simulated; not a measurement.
{"formula": "Ba3SrY2Sb2O12", "space_group": "R3", "property": "electric field gradients and quadrupole couplings", "method": {"name": "r²SCAN", "program": "dft", "known_error": "In our tests on 74 crystals, 83 quadrupole couplings of various elements lay typically 10% from the measured ones, and within 25% four times in five, though small ones can be far off."}, "notes": ["The gradients are for atoms at rest. Vzz is the tensor's principal value of largest size. A coupling is the size of eQVzz/h, for the isotope's tabulated quadrupole moment Q (Stone, IAEA, INDC(NDS)-0833, 2021). A site's number counts its element's sites in the structure's order.", "Spin–orbit coupling is left out, which can move the gradients at and beside Sb. In our tests it moved some heavy elements' by next to nothing, and Bi's in Bi₂Se₃ by over half.", "The remaining notes are on the crystal's structure and ground state.", "The gap in r²SCAN is typically 20 to 30% too narrow, by our tests."], "values": {"sites": {"Ba1": {"Vzz_1e21_V_per_m2": 1.23, "asymmetry": 0.02, "isotope": "137Ba", "quadrupole_coupling_size_MHz": 7.03, "highest_NQR_line_MHz": 3.51}, "Ba2": {"Vzz_1e21_V_per_m2": 2.55, "asymmetry": 0.01, "isotope": "137Ba", "quadrupole_coupling_size_MHz": 14.5, "highest_NQR_line_MHz": 7.27}, "Ba3": {"Vzz_1e21_V_per_m2": 3.3, "asymmetry": 0.01, "isotope": "137Ba", "quadrupole_coupling_size_MHz": 18.8, "highest_NQR_line_MHz": 9.42}, "Sr": {"Vzz_1e21_V_per_m2": 1.91, "asymmetry": 0.01, "isotope": "87Sr", "quadrupole_coupling_size_MHz": 14.1, "highest_NQR_line_MHz": 2.35}, "Y1": {"Vzz_1e21_V_per_m2": 1.9, "asymmetry": 0.0}, "Y2": {"Vzz_1e21_V_per_m2": -0.23, "asymmetry": 0.02}, "Sb1": {"Vzz_1e21_V_per_m2": 0.52, "asymmetry": 0.0, "Vzz_axis": "along c", "isotope": "121Sb", "quadrupole_coupling_size_MHz": 6.85, "highest_NQR_line_MHz": 2.06}, "Sb2": {"Vzz_1e21_V_per_m2": -0.23, "asymmetry": 0.01, "Vzz_axis": "along c", "isotope": "121Sb", "quadrupole_coupling_size_MHz": 3.01, "highest_NQR_line_MHz": 0.904}, "O1": {"Vzz_1e21_V_per_m2": 6.73, "asymmetry": 0.02, "isotope": "17O", "quadrupole_coupling_size_MHz": 4.16, "highest_NQR_line_MHz": 1.25}, "O2": {"Vzz_1e21_V_per_m2": 6.67, "asymmetry": 0.03, "isotope": "17O", "quadrupole_coupling_size_MHz": 4.13, "highest_NQR_line_MHz": 1.24}, "O3": {"Vzz_1e21_V_per_m2": 6.6, "asymmetry": 0.18, "isotope": "17O", "quadrupole_coupling_size_MHz": 4.09, "highest_NQR_line_MHz": 1.22}, "O4": {"Vzz_1e21_V_per_m2": 6.52, "asymmetry": 0.18, "isotope": "17O", "quadrupole_coupling_size_MHz": 4.04, "highest_NQR_line_MHz": 1.2}}}, "structure": {"cell": {"a": 5.944, "c": 28.988}, "sites": [["Ba", "3a", 0, 0, 0], ["Ba", "3a", 0, 0, 0.2497], ["Ba", "3a", 0, 0, 0.4997], ["Sr", "3a", 0, 0, 0.7484], ["Y", "3a", 0, 0, 0.3754], ["Y", "3a", 0, 0, 0.874], ["Sb", "3a", 0, 0, 0.1241], ["Sb", "3a", 0, 0, 0.6252], ["O", "9b", 0.0187, 0.5349, 0.2522], ["O", "9b", 0.0213, 0.5629, 0.7515], ["O", "9b", 0.1404, 0.3517, 0.8301], ["O", "9b", 0.1499, 0.3545, 0.3319]], "relaxed_in": "r²SCAN", "starting_structure": "a calculated one from the Materials Project"}, "ground_state": {"method": "r²SCAN", "program": "dft", "energy_above_hull_meV_per_atom": 9, "magnetic_order": "none"}, "notes_on_the_results": {"notes": ["By Löwdin's projections, Sb1's p orbital along the axis of Vzz holds 0.60 electrons, and the two across it 0.60 each on average; Sb2's p orbital along the axis of Vzz holds 0.60 electrons, and the two across it 0.60 each on average. These counts move charge from anions to cations, so they compare only between sites with like neighbours, and to about 0.03 electron. In our tests an imbalance of under 0.2 electron followed the gradient poorly.", "The remaining notes are on the crystal's structure and ground state.", "The crystal's relaxation began in space group P1 with 20 atoms in the primitive cell, and ended within 0.03 Å of the higher symmetry of space group R3."]}, "run_times": {"this_property": ["r²SCAN single point with electric field gradients (20 atoms, 140 k-points): 21 s on 16 vCPUs (AMD EPYC).", "r²SCAN single point (20 atoms, 140 k-points): 26 s on 16 vCPUs (AMD EPYC).", "Together these used 13 vCPU-minutes."]}}